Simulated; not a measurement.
{"formula": "Sc3Ti", "space_group": "Imm2", "property": "magnetic ground state among collinear orders", "method": {"name": "r²SCAN", "program": "dft", "known_error": "On metals with no moment on V to Ni or in an f shell in our tests, it told rightly whether a magnet has a net moment or is an antiferromagnet in 4 of 7, gave moments to 7 of 18 that have no magnetic order, and made weak magnets' moments several times too large. Its competing phases and elements may have used any of our builds. Put on one zero, their energies agreed within 0.13 meV per atom in nine of ten, but about one magnetic run in fifty ended in another state."}, "notes": ["The moments are spins alone, and a site's is that within a sphere whose radius is about 0.4 of its atom's shortest bond.", "A label such as Sc2 counts that element's sites, in the structure's order.", "r²SCAN can give a metal moments that are too large, or that the real one lacks, and can choose the wrong order."], "caution": "Some of these results are doubtful; see the notes after them.", "structure": {"cell": {"a": 3.249, "b": 10.292, "c": 5.516}, "sites": [["Sc", "2a", 0, 0, 0], ["Sc", "4d", 0, 0.2399, 0.3375], ["Ti", "2b", 0, 0.5, 0.0019]], "relaxed_in": "r²SCAN", "starting_structure": "a calculated one from the Alexandria database"}, "values": {"magnetic_order": "antiferromagnetic", "kind_of_order_is_decided_in_this_method": true, "net_moment_μB_per_formula_unit": 0.0, "site_moments_μB": {"Sc2": [0.12, -0.12], "Ti": [1.45, -1.45]}, "list_of_orders": [{"order": "the ground state's order (spins opposed in all of the Ti–Ti pairs at 3.22 Å and none at 5.54 Å)", "energy_meV_per_magnetic_atom": -97}, {"order": "spins opposed in all of the Sc2–Ti pairs at 3.03 Å, none of the Ti–Ti pairs at 3.22 Å, half of the Sc1–Ti pairs at 5.09 Å and all of the Ti–Ti pairs at 5.54 Å (0.3 μB on only 2/3 of the Sc and 0.8 μB on Ti)", "energy_meV_per_magnetic_atom": -43}, {"order": "parallel spins on Ti (0.3 μB on only 2/3 of the Sc and 0.9 μB on Ti)", "energy_meV_per_magnetic_atom": -31}, {"order": "parallel spins (0.6 μB on Ti)", "energy_meV_per_magnetic_atom": 0}]}, "ground_state": {"method": "r²SCAN", "program": "dft", "energy_above_hull_meV_per_atom": 60}, "notes_on_the_results": {"notes": ["By their coarse meshes of k-points, the list's energies can be several meV off.", "Spins are opposed in all of the Ti–Ti pairs at 3.25 Å. The spins form alternating (110) layers, 3.1 Å apart.", "This is the lowest state found from 13 collinear starts. The list's distances and energies, per Ti, are from rougher runs with fewer k-points, on the structure relaxed from parallel spins. With the two compared states relaxed and with the full k-points, this state lies 84 meV per Ti below the state whose large Ti spins are parallel. The list leaves out further states, from −67 up.", "In its magnetic order, a distortion strains the crystal by up to 0.4%, which is averaged out in the structure that is given."]}}